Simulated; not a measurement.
{"material": "amorphous Y₀.₈Pr₀.₂O₁.₅ on Si", "family": "amorphous insulators on silicon, germanium and other cubic channels", "design": {"channel": "Si", "host": "Y", "guest": "Pr", "share": 0.2, "nitrogen": 0}, "what": "one cell of amorphous Y₀.₈Pr₀.₂O₁.₅", "formula": "Pr8Y32O60", "method": "Quenched from the melt with the learned potential PET-MAD, which also gave the vibrations, and relaxed with its cell in r²SCAN (our DFT code). The gap with vibrations is from one snapshot, so its difference from the gap at rest is noisy. A gap is at Γ. It passes over one filled level for every 20 anions, and up to as many empty ones that are spread over fewer than ten atoms. The optical permittivity is from r²SCAN in VASP.", "check_against_measurements": {"summary": "This method failed its check, against internal photoemission from one group on 12 channels and photoemission from seven groups on silicon. Between channels, a change in the insulator's conduction edge over the channel's valence edge was 0.68 eV off (root mean square), where 0.5 was allowed and predicting no change gives 0.70. A change of insulator was 0.69 eV off for electrons, against 0.64, and 0.87 for holes, against 0.92. Without silica, both were about twice as far off as predicting no change. Against internal photoemission, the conduction edges of insulators other than silica lay 0.5 eV too low on silicon, on average, and 0.5 eV too high on germanium. Barriers for holes were 0.7 eV too high on average, and Al₂O₃'s and HfO₂'s on silicon 0.9 to 2.3 eV too high. Nine of the alloy channels weren't compared, SiGe among them. The channel's gap, which the barrier for electrons subtracts, is unchecked, as are the density, the permittivity and the bonds.", "properties": {}}, "known_limit": "Where our DFT code holds a lanthanide's 4f shell in the core, it uses pslibrary's PAW files with an added f projector. That projector was set by agreement with VASP, so a repeat in VASP isn't wholly independent.", "caveats": ["The learned potential treated Pr as La. DFT has Pr with its 4f shell in the core, so the edges leave out any 4f levels.", "By our own rule, a cell is partly crystallised if its cations' strongest Bragg peak is over half a perfect crystal's. Glassy ones have 0.15 to 0.4 of it, and some lie between.", "The hybrid's gaps of these glasses can miss those of real films by about 2 eV either way. Silica's is 9.9 eV against a measured 8.9 (Afanas'ev and Stesmans, 2000)."], "quench_ps": 13.8, "partly_crystallised": false, "density_g_cm3": 5.156, "optical_permittivity_zz": 3.816, "gap_ev": {"r2scan": 3.968, "hse06": 4.947, "dielectric_dependent_pbe0": 5.787, "dielectric_dependent_pbe0_with_vibrations": 5.577}, "cations": {"Pr": {"anions_around": 6.5, "median_bond_angstrom": 2.415}, "Y": {"anions_around": 5.938, "median_bond_angstrom": 2.287}}, "largest_force_left_ev_angstrom": 0.048, "structure_from_learned_potential": {"lattice_angstrom": [[11.771, 0.0, 0.0], [0.0, 11.771, 0.0], [0.0, 0.0, 11.771]], "sites_fractional": [["O", 0.1106, 0.522, 0.4353], ["Y", 0.7047, 0.2729, 0.5902], ["Y", 0.7885, 0.0863, 0.1045], ["Y", 0.5693, 0.2836, 0.1494], ["O", 0.2977, 0.4809, 0.1935], ["O", 0.7424, 0.4444, 0.5457], ["O", 0.127, 0.1404, 0.5627], ["Y", 0.9933, 0.9064, 0.3196], ["Pr", 0.1327, 0.5148, 0.8086], ["Y", 0.5578, 0.2422, 0.8618], ["O", 0.6772, 0.5975, 0.8233], ["O", 0.727, 0.2172, 0.2237], ["Y", 0.3042, 0.9176, 0.9544], ["Y", 0.2568, 0.2528, 0.6509], ["O", 0.5668, 0.4779, 0.1109], ["O", 0.3876, 0.8959, 0.3272], ["O", 0.6824, 0.951, 0.2172], ["O", 0.5918, 0.6806, 0.2994], ["Y", 0.3361, 0.0651, 0.2201], ["O", 0.8436, 0.4696, 0.3039], ["Y", 0.9424, 0.1282, 0.5573], ["Pr", 0.4876, 0.0262, 0.6496], ["O", 0.625, 0.9231, 0.5007], ["O", 0.8828, 0.686, 0.9934], ["O", 0.8691, 0.272, 0.672], ["Y", 0.5204, 0.8319, 0.203], ["O", 0.7637, 0.9422, 0.9758], ["Y", 0.9382, 0.4432, 0.5973], ["O", 0.2232, 0.1487, 0.08], ["Y", 0.0584, 0.0564, 0.098], ["O", 0.6375, 0.1537, 0.0148], ["O", 0.4436, 0.6135, 0.6288], ["Y", 0.694, 0.5294, 0.3852], ["O", 0.172, 0.9582, 0.2428], ["O", 0.4418, 0.2744, 0.01], ["O", 0.9296, 0.1589, 0.9951], ["O", 0.3498, 0.6455, 0.3906], ["Y", 0.286, 0.5951, 0.0389], ["O", 0.4538, 0.8746, 0.8462], ["O", 0.1109, 0.9471, 0.9498], ["O", 0.8842, 0.7481, 0.3226], ["Y", 0.5748, 0.6067, 0.9767], ["Y", 0.0528, 0.7721, 0.9918], ["O", 0.9301, 0.9496, 0.4891], ["Y", 0.1159, 0.0335, 0.7838], ["O", 0.6044, 0.7796, 0.0423], ["Pr", 0.2304, 0.97, 0.5001], ["O", 0.7916, 0.1678, 0.4503], ["O", 0.3895, 0.7018, 0.1522], ["Pr", 0.7949, 0.8002, 0.5222], ["O", 0.6284, 0.0667, 0.7916], ["O", 0.1272, 0.7975, 0.4234], ["Y", 0.2491, 0.7683, 0.279], ["O", 0.9381, 0.0786, 0.7484], ["O", 0.1343, 0.6802, 0.1433], ["O", 0.2062, 0.4157, 0.9743], ["O", 0.2143, 0.6484, 0.6727], ["O", 0.6585, 0.6548, 0.5291], ["O", 0.9179, 0.633, 0.6069], ["Y", 0.5773, 0.9585, 0.9621], ["O", 0.5012, 0.1502, 0.2759], ["O", 0.5706, 0.1672, 0.5179], ["O", 0.9582, 0.8912, 0.1263], ["O", 0.9671, 0.3042, 0.4694], ["O", 0.5467, 0.4086, 0.3533], ["Y", 0.4406, 0.2573, 0.4204], ["Y", 0.4556, 0.5465, 0.2552], ["Y", 0.7977, 0.9792, 0.8029], ["Y", 0.3658, 0.7247, 0.7633], ["O", 0.9466, 0.4589, 0.7964], ["Pr", 0.0076, 0.5738, 0.2847], ["Y", 0.0686, 0.7462, 0.6218], ["O", 0.1406, 0.4143, 0.6416], ["Pr", 0.7912, 0.7862, 0.1318], ["O", 0.1418, 0.9074, 0.6592], ["Y", 0.2778, 0.5468, 0.5329], ["O", 0.6198, 0.355, 0.7347], ["O", 0.2828, 0.2319, 0.2993], ["Pr", 0.1471, 0.3209, 0.4197], ["Y", 0.6553, 0.0713, 0.3707], ["O", 0.4301, 0.9648, 0.0853], ["Y", 0.2091, 0.3337, 0.1489], ["O", 0.4149, 0.5946, 0.8947], ["O", 0.3799, 0.8674, 0.6031], ["O", 0.2398, 0.7426, 0.9251], ["O", 0.8152, 0.8209, 0.7215], ["O", 0.3507, 0.123, 0.5412], ["O", 0.2925, 0.0562, 0.8369], ["Y", 0.6083, 0.5312, 0.6702], ["O", 0.1295, 0.2305, 0.8069], ["O", 0.0362, 0.7001, 0.8123], ["O", 0.3978, 0.2454, 0.7683], ["Y", 0.8581, 0.6508, 0.8069], ["Y", 0.9506, 0.2614, 0.8366], ["Pr", 0.4937, 0.759, 0.4821], ["O", 0.055, 0.3617, 0.242], ["Y", 0.8817, 0.276, 0.3049], ["O", 0.3274, 0.3696, 0.5155], ["O", 0.9452, 0.0984, 0.245], ["Y", 0.2881, 0.2308, 0.919]]}, "structure_after_r2scan": {"lattice_angstrom": [[12.141, 0.114, -0.184], [0.114, 10.986, 0.276], [-0.184, 0.276, 11.92]], "sites_fractional": [["O", 0.085, 0.5347, 0.4836], ["Y", 0.719, 0.2711, 0.5847], ["Y", 0.7842, 0.1107, 0.0992], ["Y", 0.5632, 0.3017, 0.1392], ["O", 0.3243, 0.4565, 0.1608], ["O", 0.7583, 0.4512, 0.5421], ["O", 0.1316, 0.1421, 0.5464], ["Y", 0.9809, 0.9217, 0.3273], ["Pr", 0.1301, 0.5423, 0.8188], ["Y", 0.5495, 0.2757, 0.852], ["O", 0.6951, 0.61, 0.8048], ["O", 0.7184, 0.2343, 0.232], ["Y", 0.3252, 0.816, 0.9846], ["Y", 0.2535, 0.2328, 0.6697], ["O", 0.5324, 0.503, 0.0833], ["O", 0.3821, 0.9189, 0.3242], ["O", 0.679, 0.9718, 0.2124], ["O", 0.5827, 0.7044, 0.2936], ["Y", 0.3236, 0.0897, 0.222], ["O", 0.8259, 0.4884, 0.297], ["Y", 0.9552, 0.1169, 0.573], ["Pr", 0.5082, 0.0532, 0.6302], ["O", 0.618, 0.9377, 0.4918], ["O", 0.8639, 0.6896, 0.0042], ["O", 0.8668, 0.2484, 0.6962], ["Y", 0.516, 0.871, 0.1972], ["O", 0.7495, 0.9586, 0.9842], ["Y", 0.9371, 0.4531, 0.6131], ["O", 0.2105, 0.164, 0.0859], ["Y", 0.0584, 0.055, 0.0994], ["O", 0.6551, 0.2197, 0.0049], ["O", 0.4302, 0.6325, 0.6159], ["Y", 0.6866, 0.5477, 0.3878], ["O", 0.1601, 0.9804, 0.2639], ["O", 0.4276, 0.2733, 0.9994], ["O", 0.9308, 0.1418, 0.9733], ["O", 0.3411, 0.6525, 0.3754], ["Y", 0.3658, 0.4668, 0.9793], ["O", 0.4885, 0.7881, 0.8584], ["O", 0.1517, 0.9068, 0.0053], ["O", 0.8647, 0.7644, 0.3371], ["Y", 0.5868, 0.6291, 0.9398], ["Y", 0.0299, 0.7564, 0.0327], ["O", 0.9545, 0.9269, 0.5106], ["Y", 0.1221, 0.9456, 0.8082], ["O", 0.6004, 0.7851, 0.0563], ["Pr", 0.2427, 0.9829, 0.4872], ["O", 0.7995, 0.1429, 0.4577], ["O", 0.3735, 0.7469, 0.1519], ["Pr", 0.7815, 0.8219, 0.548], ["O", 0.6298, 0.0759, 0.7917], ["O", 0.1163, 0.7865, 0.4068], ["Y", 0.2355, 0.7825, 0.2683], ["O", 0.9764, 0.0522, 0.7529], ["O", 0.1112, 0.6696, 0.1793], ["O", 0.1896, 0.4048, 0.9624], ["O", 0.2035, 0.6463, 0.6659], ["O", 0.6503, 0.6668, 0.5324], ["O", 0.9111, 0.6588, 0.6225], ["Y", 0.5739, 0.9434, 0.9327], ["O", 0.4874, 0.1704, 0.2665], ["O", 0.5734, 0.1938, 0.4954], ["O", 0.9507, 0.892, 0.1371], ["O", 0.955, 0.3066, 0.4821], ["O", 0.537, 0.4369, 0.3482], ["Y", 0.4279, 0.2833, 0.4146], ["Y", 0.4458, 0.5732, 0.2344], ["Y", 0.8113, 0.0286, 0.8247], ["Y", 0.3418, 0.7672, 0.7279], ["O", 0.9474, 0.4786, 0.8032], ["Pr", 0.992, 0.592, 0.3149], ["Y", 0.062, 0.7525, 0.5774], ["O", 0.1098, 0.3639, 0.691], ["Pr", 0.7759, 0.7918, 0.1458], ["O", 0.1742, 0.8859, 0.647], ["Y", 0.2788, 0.5657, 0.527], ["O", 0.5965, 0.3423, 0.6885], ["O", 0.2648, 0.2446, 0.309], ["Pr", 0.135, 0.3259, 0.4339], ["Y", 0.6515, 0.0916, 0.361], ["O", 0.4272, 0.9866, 0.0498], ["Y", 0.1814, 0.3531, 0.1455], ["O", 0.4982, 0.4829, 0.8487], ["O", 0.3963, 0.8901, 0.5909], ["O", 0.2919, 0.6494, 0.9005], ["O", 0.7994, 0.8615, 0.7376], ["O", 0.3551, 0.1387, 0.5374], ["O", 0.3056, 0.9395, 0.8372], ["Y", 0.5907, 0.5375, 0.6766], ["O", 0.1671, 0.1502, 0.8249], ["O", 0.0419, 0.7459, 0.8437], ["O", 0.4022, 0.1856, 0.7784], ["Y", 0.863, 0.6722, 0.8135], ["Y", 0.0051, 0.2524, 0.826], ["Pr", 0.4921, 0.7718, 0.4686], ["O", 0.0446, 0.384, 0.2602], ["Y", 0.8758, 0.2893, 0.3139], ["O", 0.306, 0.3764, 0.5276], ["O", 0.9388, 0.1158, 0.2326], ["Y", 0.3156, 0.1261, 0.9332]]}, "run_times": ["r²SCAN and HSE06 on the channel's crystal in our DFT code (8 atoms): 26 s on 16 vCPUs (Intel Xeon).", "melt, quench and vibrations of the glass with PET-MAD, 6 runs (100 atoms): 2,038 to 2,684 s each on 4 vCPUs (AMD EPYC).", "r²SCAN relaxation of the glass in our DFT code, 6 runs (100 atoms): 202 to 702 s each on 16 vCPUs (AMD EPYC).", "levels of the glass in our DFT code, once with HSE06 and twice with dielectric-dependent PBE0, 6 runs (100 atoms): 234 to 413 s each on 16 vCPUs (AMD EPYC, Intel Xeon).", "melt and quench of the insulator on the channel with PET-MAD, 10 runs (214 atoms): 540 to 1,103 s each on 16 vCPUs (AMD EPYC, Intel Xeon).", "r²SCAN relaxation of the stack in our DFT code, 10 runs (214 atoms): 130 to 436 s each on 16 vCPUs (AMD EPYC, Intel Xeon)."]}